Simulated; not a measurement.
{"title": "Selective deposition: HfCp₂Me₂ [bis(cyclopentadienyl)dimethylhafnium] on a layer of the inhibitor hexyne [3-hexyne] on bare W(110)", "layer": {"each_molecule_binds_by": "hexyne → C₆H₉* + ½ H₂", "molecules_in_the_full_cell": 5, "molecules_per_nm2": 3.4, "note": "The layer is taken as given here, whether or not it would form and last at a process's temperature."}, "notation": "A star marks what is bound to the surface, and an inhibitor's group is written as its formula in square brackets.", "series": [{"series": "Selective deposition: HfCp₂Me₂ [bis(cyclopentadienyl)dimethylhafnium] on a layer of hexyne [3-hexyne] on each surface", "what_changes": "the surface"}, {"series": "Selective deposition: each precursor on a layer of hexyne [3-hexyne] on bare W(110)", "what_changes": "the precursor"}, {"series": "Selective deposition: HfCp₂Me₂ [bis(cyclopentadienyl)dimethylhafnium] on a layer of each inhibitor on bare W(110)", "what_changes": "the inhibitor"}], "method": {"slab": "The slab was cut from the bulk crystal, with 4 atomic layers. The lowest 2 are held at the bulk's places. Its pattern was then repeated in a wider cell. Learned potentials proposed the layer's packing. For this record DFT relaxed all but the 42 held atoms of the slab's 159 (W₈₄C₃₀H₄₅), in a periodic cell of 12.94 by 12.94 Å at 118° (1.48 nm²) that is 30 Å high. Those atoms and that height are the full layer's.", "dft": "Plane-wave PAW DFT, with a cutoff of 510 eV (around which the plane waves fade out), a 2×2 mesh of k-points shifted from Γ by 0.5 and 0.5 of a step, Gaussian smearing of 0.2 eV and a dipole correction. Each gas is one molecule in a box, at the same cutoff. Structures were converged on r²SCAN+rVV10's own forces, to 0.05 eV/Å, or at worst 0.1, unless a doubt says otherwise, by our optimiser, in which a learned potential only chooses the next point. Each energy is then a single point with a search for lower electronic states, magnetic ones included. The values in optB88-vdW and rev-vdW-DF2 are such single points on r²SCAN+rVV10's structures, and not those methods' own minima or saddles.", "search": "The structures were proposed by the potential PET-MAD (PET-MAD-S 1.6, learned from r²SCAN without spin), with D3(BJ) added. For binding, the whole precursor was dropped on the layer from up to 30 starts, and the lowest were briefly annealed with the layer. A reaction's own start counts as bound too, unless the potential's way in to it has a hump that would hinder it. A lower start behind such a hump is noted, or listed as a reaction if it binds by over 1.8 eV. Each search's energies count from the lowest, in DFT, of a few forms of the layer alone, among them any lower one that it had itself made. These reactions were searched, unless a note says otherwise: the sort that is fastest on the clean face and up to two others, at the roomiest places that the layer leaves, and the likeliest of a few sorts of attack on the inhibitor. For each, the precursor was lowered into the layer from up to 30 starts, held with its bonds half made, and annealed. The lowest structures were climbed to saddles, or scanned along those bonds. Where the top was low, the precursor was also drawn back out by stages, to look for a higher point on its way in. DFT then converged the best path's top and its products, but didn't follow the path between them. A saddle has a negative curvature in DFT along the reacting bonds, and may have soft unstable motions besides. Where none was reached, the top is a structure that springs held, without the springs' energy, which can lie above or below the true saddle. Where the way in has a top too, the values are for the one whose free energy at 500 K is estimated to be higher, and each rate takes whichever is higher by its own method and temperature. A second learned potential also annealed some of the best structures, and its structure is used where DFT found that clearly lower. A lower pose or path, or another reaction altogether, may exist.", "warnings": "The optimiser's points go through the program's interface for dynamics, which can warn of a trajectory's energy whenever the search jumps to an unrelated structure. A real change of electronic state at a given structure shows against its single point, and is then listed as a doubt.", "states": "All of these are r²SCAN+rVV10's, unless a key names another method. An atom's number is its place in the cell, and a bonded neighbour is any atom within about 1.3 times the sum of the covalent radii, which at a saddle can be a mere contact. Energies count from the surface before the step, with any arriving gas far away. Atoms' moments are Hirshfeld's. The dipole is the whole cell's, and is positive where its positive end is on top. The room above a site is the mean distance to the inhibitors' nearest heavy atom from points 1.5, 3 and 4.5 Å above it, each counted up to 6 Å. Positions are those of the precursor and the atoms that hold it, with the vacuum along +z.", "rates": "Rates are by transition-state theory, from each named method's energies on r²SCAN+rVV10's structures, with a value for each temperature. The spread is the range of the methods' logarithms. rev-vdW-DF2 and optB88-vdW are close kin, so their agreement shows little. Gases are ideal, with their translation, rigid rotation, symmetry number and spin. Estimated vibrations come from a rule of ours, which turns a gas's rigid motions into soft vibrations and is fitted to calculated ones, so their prefactors are only typical ones. On 919 calculated states, most of them outside that fit, it misses the free energy's thermal part by 12% on average (about 13-fold in a rate at 280 °C), and by far more with bulky ligands, so it's shifted to match a like calculated state where there is one. For a bulky precursor that is bonded or reacting on an insulator's layer, that shift instead comes from fits of ours to how tightly its structure is held, made on about 4,000 calculated states. With each face left out in turn, they miss those states' thermal part by 5% on average (about threefold in a rate at 250 °C). They're less sure in the most crowded states, and at a top that is no saddle. On a conductor's layer the same fits are used, and are less sure, since they were made on insulators. They're corrected there by half of their mean miss on the clean face, for that precursor or else for others. Every site is taken to cover 0.2 nm², to match the calculated one, to ignore its neighbours and to trap each molecule that strikes it while it's empty. Desorption follows from that by detailed balance. “At once” marks a constant over kT/h, about 10¹³ s⁻¹, where this theory fails and no spread is given. A reaction's rate is how fast an unreacted site is converted for good, if that were its only reaction. A product can fall back until its by-product leaves, or until a further step uses it up, which is assumed to take a second. Only the time that a site spends unreacted is counted, so a rate can exceed that step's. The rate includes the wait for a molecule, so it can't exceed the collisions, and methods that all reach that limit may still differ on the barrier. Tunnelling, other conformers and a weakly bound molecule's free gliding are left out, so the spread isn't the whole error. These are single steps on an ideal face, and not rates of growth."}, "known_errors": ["This method's transition states missed our check against measurements: r²SCAN+rVV10 put 18 of 19, mostly of small molecules on silicon and metals, lower against the gas than experiments do, and was off by 0.38 eV on average (76% of their mean size, or 3.7 decades in a rate at 250 °C), and rev-vdW-DF2 by 0.30 eV (59%). A second check judged r²SCAN+rVV10's mean errors by pass marks that we fixed beforehand. Its measurements are mostly of small molecules, and its desorptions mostly of weakly bound ones, near 200 K. The 55 free-energy barriers to desorption from metals were 22% off, mostly too high, which passes, but is no better than guessing one value for all (rev-vdW-DF2 was 30% off, mostly too low, and misses). Without Au and Ag r²SCAN+rVV10's error is 32%, which would miss. The 31 on bare oxides and graphite were 18% off, which passes (rev-vdW-DF2 was 29% off, and misses). The 20 prefactors of desorption were 1.5 decades off, mostly too high, which only just passes, but is no better than guessing one value for all. The 16 free-energy barriers to a first reaction on metals were 26% off, mostly too low, which misses (rev-vdW-DF2 was 26% off, mostly too low, and misses). The 14 free-energy barriers to a layer's decomposition on metals were 51% off, mostly too high, which misses, and is no better than guessing one value for all (rev-vdW-DF2 was 50% off, and misses). The worst was four times too high, in a perfect layer that left its fragments no free site, and 3 more layers gave no value. The 10 chances that a precursor reacts at a collision were 4.2 decades off, too high in 8, which misses, and is no better than guessing one value for all (rev-vdW-DF2 was 4.0 decades off, too high in 8, and misses). About half of those references are our estimates from the dose that saturates a face, whereas the calculation is for its best site. The 12 chances that H₂ or CH₄ reacts at a collision with a metal were 1.6 decades off, too high in 12, which passes (rev-vdW-DF2 was 1.0 decades off, too high in 10, and passes). The 43 full layers' densities were 27% off, which misses. On metals the outcome was right for 42 of 43 molecules that react on heating, and 18 of 27 that leave whole, which misses. Another 5 of its slowest cases hadn't ended. No rate was checked for a precursor of Mo, Ru or Hf, on a native oxide, or for any precursor on a layer.", "The layer is one packing in a small periodic cell, on an ideal slab, and a missing molecule repeats in every cell. A real layer has a range of gaps, and boundaries and dirt, and can spread aside to make room. A co-reactant can also change it, as by hydrolysing a silane's remaining ligands. So these numbers don't say whether a real film grows. No barrier in a layer has been checked against a measurement.", "Forty cases on layers were searched again, from another seed and with twice the effort. In r²SCAN+rVV10, 76 bound states moved by 0.06 eV on average (5% of the binding), and three were lower by 0.2 to 0.9 eV. 126 reactions' tops moved by 0.15 eV (13% of their mean distance from the gas's level): 12 were lower by 0.2 to 1.3 eV, and 14 higher by 0.2 to 1.0. So the fastest rate at 250 °C moved over a hundredfold on 17 of 75 faces. Both searches share their potentials and their rules for sites, and can miss the same path.", "Outside the rates, energies are electronic ones, extrapolated to no smearing, with no zero-point, thermal or entropy terms and no spin–orbit coupling. They hold for this slab and coverage, and the slab's size wasn't varied for this case.", "These are calculated steps on ideal slabs, and no forecast of whether or where a film grows, even where the methods agree. A rule that we built on such steps called 22 of 50 published cases of selective deposition rightly (44%), where always saying “no selectivity” gets 25."], "on_the_full_layer": {"the_layer_alone": {"room_above_the_roomiest_site_Å": 2.6, "work_function_eV": 3.53, "dipole_e_Å": 1.24}, "binding": {"value": {"quantity": "adsorption energy of the whole precursor, which is negative where it binds", "eV": {"r²SCAN+rVV10": -0.63, "optB88-vdW": -0.76, "rev-vdW-DF2": -0.52}, "agreement": "The slab's 3 methods with dispersion agree on the sign, and span 0.24 eV, or 38% of r²SCAN+rVV10's value."}, "held_by": "no bond or hydrogen bond, going by distances", "shortest_distances_Å": {"its H to an inhibitor's H": 2.21}, "height_of_its_Hf_above_the_undisturbed_layer's_highest_heavy_atom_Å": 3.6, "bader_charge_of_the_bound_molecule_e": -0.01}, "reactions": [{"sort": "scission of its Hf–Me bond", "equation": "HfCp₂Me₂ → Hf(C₅H₅)₂Me* + Me*", "outcome": "DFT converged a saddle, which in the learned potential leads from the whole precursor to the products. On the way in between the inhibitors, the potential found no hump that lay above both its own top of the reaction and a level 1.1 eV under the gas.", "doubts": ["Some of these results are doubtful; see the notes after them."], "values": [{"quantity": "energy of the saddle, from the layer and the gas apart", "eV": {"r²SCAN+rVV10": 2.57, "optB88-vdW": 2.35, "rev-vdW-DF2": 2.58}, "agreement": "The slab's 3 methods with dispersion agree on the sign, and span 0.23 eV, or 9% of r²SCAN+rVV10's value."}, {"quantity": "barrier, from the bound precursor to the saddle", "eV": {"r²SCAN+rVV10": 3.2, "optB88-vdW": 3.11, "rev-vdW-DF2": 3.11}, "agreement": "The slab's 3 methods with dispersion span 0.09 eV, or 3% of r²SCAN+rVV10's value."}, {"quantity": "reaction energy with all the products on the surface, from the layer and the gas apart", "eV": {"r²SCAN+rVV10": 1.04, "optB88-vdW": 0.99, "rev-vdW-DF2": 1.14}, "agreement": "The slab's 3 methods with dispersion agree on the sign, and span 0.15 eV, or 14% of r²SCAN+rVV10's value."}], "states": [{"state": "the reaction's top", "energy_eV": 2.57, "lengths_Å": {"Hf160–C185": 3.36, "C185–W64": 3.18}, "height_of_its_Hf_above_the_undisturbed_layer's_highest_heavy_atom_Å": 1.9, "bonded_neighbours_Å": {"W64": "C147 2.29, C148 2.48, 10 W at 2.69 to 3.22", "Hf160": "11 C at 2.23 to 2.53", "C185": "H188 1.07, H187 1.07, H186 1.08"}, "bader_charges_e": {"W64": 0.33, "Hf160": 2.06, "C185": -0.46}, "work_function_eV": 2.55, "dipole_e_Å": 2.05}, {"state": "the products on the surface", "energy_eV": 1.04, "lengths_Å": {"Hf160–C185": 5.32, "C185–W64": 2.33}, "height_of_its_Hf_above_the_undisturbed_layer's_highest_heavy_atom_Å": 2.9, "bonded_neighbours_Å": {"W64": "C185 2.33, C147 2.35, C148 2.40, 10 W at 2.69 to 3.23", "Hf160": "11 C at 2.24 to 2.52", "C185": "H187 1.08, H188 1.10, H186 1.10, W84 2.25, W64 2.33"}, "bader_charges_e": {"W64": 0.5, "Hf160": 1.84, "C185": -0.54}, "moments_muB": {"cell": 0.97, "W64": 0.0, "Hf160": 0.66, "C185": 0.0}, "work_function_eV": 3.19, "dipole_e_Å": 1.52}], "positions_Å": {"the reaction's top": "W64 2.31 3.80 12.75; Hf160 1.62 2.17 18.69; C161 1.97 4.65 18.96; C162 1.48 4.17 20.19; C163 2.44 3.27 20.73; C164 3.55 3.25 19.85; C165 3.26 4.08 18.75; H166 1.47 5.34 18.31; H167 0.53 4.43 20.62; H168 2.35 2.73 21.66; H169 4.45 2.67 19.98; H170 3.91 4.28 17.92; C171 0.23 0.51 19.99; C172 -0.28 1.80 20.25; C173 -0.81 2.33 19.05; C174 -0.65 1.34 18.05; C175 -0.01 0.22 18.63; H176 0.72 -0.13 20.70; H177 -0.26 2.30 21.21; H178 -1.27 3.30 18.92; H179 -0.98 1.42 17.03; H180 0.28 -0.68 18.12; C181 3.06 0.50 19.00; H182 4.04 0.76 18.58; H183 2.72 -0.42 18.52; H184 3.23 0.27 20.06; C185 2.19 2.01 15.38; H186 2.36 3.08 15.43; H187 1.20 1.62 15.25; H188 3.02 1.35 15.53"}, "notes_on_the_results": {"doubts": ["Its product has a HfC₁₁H₁₃ with no bond to the face or the layer. Whether that would stay wasn't calculated."]}}], "not_searched": ["No attack on the inhibitor was searched, since none of the usual sorts suits it and this precursor.", "The clean face's reaction HfCp₂Me₂ → C₁₂H₁₅Hf* + H*, by C–H scission wasn't searched here."], "rates": {"celsius": [150, 250, 350], "gas_pressure_Pa": 10, "log10_collisions_with_a_site_per_second": [4.1, 4.1, 4.1], "the_whole_molecule": {"vibrations": "estimated", "entropy_of_adsorption_J_per_mol_K_at_250_C_and_1_bar": -190, "desorption": {"log10_prefactor_per_second_at_250_C": 17.8, "arrhenius_activation_energy_eV_at_250_C": {"r²SCAN+rVV10": 0.52, "optB88-vdW": 0.64}, "log10_rate_constant_per_second": {"r²SCAN+rVV10": [11.6, 12.8, "at once"], "rev-vdW-DF2": [12.9, "at once", "at once"], "optB88-vdW": [10.1, 11.6, 12.6], "spread": [2.8, null, null]}}, "log10_share_of_sites_taken_if_it_did_not_react": {"r²SCAN+rVV10": [-7.5, -8.7, -9.5], "rev-vdW-DF2": [-8.8, -9.8, -10.4], "optB88-vdW": [-6.0, -7.5, -8.5], "spread": [2.8, 2.3, 1.9]}}, "reactions": [{"equation": "HfCp₂Me₂ → Hf(C₅H₅)₂Me* + Me*", "vibrations": "estimated", "over_its_transition_state_from_the_bound_molecule": {"log10_prefactor_per_second_at_250_C": 10.7, "arrhenius_activation_energy_eV_at_250_C": {"r²SCAN+rVV10": 3.09, "rev-vdW-DF2": 3.0, "optB88-vdW": 3.0}, "log10_rate_constant_per_second": {"r²SCAN+rVV10": [-26.1, -19.1, -14.3], "rev-vdW-DF2": [-25.0, -18.2, -13.6], "optB88-vdW": [-25.0, -18.2, -13.6], "spread": [1.1, 0.9, 0.7]}}, "log10_reverse_rate_constant_per_second": {"r²SCAN+rVV10": [-6.2, -2.8, -0.4], "rev-vdW-DF2": [-5.1, -1.9, 0.3], "optB88-vdW": [-4.3, -1.2, 0.9], "spread": [1.9, 1.6, 1.3]}, "log10_chance_that_a_colliding_molecule_reacts_before_it_leaves": {"r²SCAN+rVV10": [-37.8, -31.9, -28.1], "rev-vdW-DF2": [-37.9, -32.1, -28.5], "optB88-vdW": [-35.1, -29.8, -27.1], "spread": [2.8, 2.3, 1.4]}, "log10_rate_per_site_per_second": {"r²SCAN+rVV10": [-33.6, -27.8, -24.0], "rev-vdW-DF2": [-33.8, -28.0, -24.5], "optB88-vdW": [-31.0, -25.7, -23.1], "spread": [2.8, 2.3, 1.4]}}]}}, "on_the_layer_with_one_molecule_missing": {"the_layer_alone": {"room_above_the_roomiest_site_Å": 3.5, "work_function_eV": 3.66, "dipole_e_Å": 1.14}, "binding": {"value": {"quantity": "adsorption energy of the whole precursor, which is negative where it binds", "eV": {"r²SCAN+rVV10": -0.81, "optB88-vdW": -0.94, "rev-vdW-DF2": -0.67}, "agreement": "The slab's 3 methods with dispersion agree on the sign, and span 0.27 eV, or 33% of r²SCAN+rVV10's value."}, "held_by": "no bond or hydrogen bond, going by distances", "shortest_distances_Å": {"its H to an inhibitor's H": 2.1}, "height_of_its_Hf_above_the_undisturbed_layer's_highest_heavy_atom_Å": 2.0, "bader_charge_of_the_bound_molecule_e": -0.01}, "reactions": [{"sort": "scission of its Hf–Me bond", "equation": "HfCp₂Me₂ → Hf(C₅H₅)₂Me* + Me*, where the product has changes beyond this equation (1 C–H bond parted)"}], "not_searched": ["No attack on the inhibitor was searched, since none of the usual sorts suits it and this precursor.", "The clean face's reaction HfCp₂Me₂ → C₁₂H₁₅Hf* + H*, by C–H scission wasn't searched here."], "rates": {"celsius": [150, 250, 350], "gas_pressure_Pa": 10, "log10_collisions_with_a_site_per_second": [4.1, 4.1, 4.1], "the_whole_molecule": {"vibrations": "estimated", "entropy_of_adsorption_J_per_mol_K_at_250_C_and_1_bar": -190, "desorption": {"log10_prefactor_per_second_at_250_C": 17.8, "arrhenius_activation_energy_eV_at_250_C": {"r²SCAN+rVV10": 0.69, "rev-vdW-DF2": 0.56, "optB88-vdW": 0.83}, "log10_rate_constant_per_second": {"r²SCAN+rVV10": [9.5, 11.1, 12.2], "rev-vdW-DF2": [11.2, 12.4, "at once"], "optB88-vdW": [7.9, 9.8, 11.1], "spread": [3.3, 2.6, null]}}, "log10_share_of_sites_taken_if_it_did_not_react": {"r²SCAN+rVV10": [-5.3, -7.0, -8.1], "rev-vdW-DF2": [-7.0, -8.3, -9.2], "optB88-vdW": [-3.8, -5.7, -7.0], "spread": [3.2, 2.6, 2.2]}}, "reactions": [{"equation": "HfCp₂Me₂ → Hf(C₅H₅)₂Me* + Me*, where the product has changes beyond this equation (1 C–H bond parted)"}]}}, "run_times": ["annealing of the layer with the learned potential PET-MAD and D3(BJ), 2 runs (144 to 159 atoms): 554 to 580 s each on 16 vCPUs (AMD EPYC).", "search for the precursor's poses on the layer with the learned potential PET-MAD and D3(BJ), 2 runs (173 to 188 atoms): 842 to 1,079 s each on 16 vCPUs (AMD EPYC).", "search for the precursor's reaction in the layer with the learned potential PET-MAD and D3(BJ), 2 runs (173 to 188 atoms): 3,047 to 3,163 s each on 16 vCPUs (AMD EPYC).", "r²SCAN+rVV10 relaxation of a molecule in the DFT code, with the learned potential PET-MAD choosing the steps (29 atoms): 40 s on 16 vCPUs (AMD EPYC).", "r²SCAN+rVV10 single point of a molecule in the DFT code, with a search for lower electronic states (29 atoms): 32 s on 16 vCPUs (AMD EPYC).", "r²SCAN+rVV10 relaxation, with the learned potential PET-MAD choosing the steps, 10 runs (144 to 188 atoms): 75 to 1,223 s each on 16 vCPUs (AMD EPYC, Intel Xeon).", "anneals by molecular dynamics, and relaxations with a learned potential, and not DFT, 6 runs (173 to 188 atoms): 119 to 251 s each on one shared H100.", "r²SCAN+rVV10 single point, with a search for lower electronic states, 8 runs (144 to 188 atoms): 943 to 3,742 s each on 16 vCPUs (AMD EPYC, Intel Xeon).", "r²SCAN+rVV10 search for a saddle in the DFT code, with the learned potential PET-MAD choosing the steps, 3 runs (173 to 188 atoms): 1,126 to 1,528 s each on 16 vCPUs (AMD EPYC, Intel Xeon).", "r²SCAN+rVV10 relaxation, with the learned potential PET-MAD choosing the steps, 2 runs (173 to 188 atoms): 629 to 964 s each on 32 vCPUs (Intel Xeon).", "r²SCAN+rVV10 single point, with a search for lower electronic states, 2 runs (173 to 188 atoms): 430 to 787 s each on 32 vCPUs (AMD EPYC, Intel Xeon).", "rev-vdW-DF2 single point, with a search for lower electronic states, 6 runs (144 to 188 atoms): 534 to 1,073 s each on 16 vCPUs (AMD EPYC, Intel Xeon).", "optB88-vdW single point, with a search for lower electronic states, 6 runs (144 to 188 atoms): 429 to 1,663 s each on 16 vCPUs (AMD EPYC, Intel Xeon).", "rev-vdW-DF2 single point of a molecule in the DFT code, with a search for lower electronic states (29 atoms): 27 s on 16 vCPUs (AMD EPYC).", "optB88-vdW single point of a molecule in the DFT code, with a search for lower electronic states (29 atoms): 31 s on 16 vCPUs (AMD EPYC).", "rev-vdW-DF2 single point, with a search for lower electronic states, 2 runs (173 to 188 atoms): 268 to 291 s each on 32 vCPUs (AMD EPYC, Intel Xeon).", "optB88-vdW single point, with a search for lower electronic states, 2 runs (173 to 188 atoms): 311 to 773 s each on 32 vCPUs (AMD EPYC, Intel Xeon)."]}